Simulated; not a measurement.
{"material": "amorphous Ge₂₁Se₆₀S₁₉", "family": "chalcogenide glasses", "design": {"Ge": 21, "As": 0, "Sb": 0, "Si": 0, "Ga": 0, "chalcogens": {"Se": 76, "S": 24}}, "nominal_atomic_percent": {"Ge": 21, "Se": 60.04, "S": 18.96}, "method": "A learned potential (a NEP fitted to r²SCAN-D3) cooled 16 melts of about 400 atoms from 1400 K at 0.5 K/ps in LAMMPS. The melts were cooled under 0.1 GPa, which was then released. The densities and neighbours are the potential's, at 300 K, over the 16 that stayed amorphous. The mean coordination counts an atom's neighbours, which lie within 1.18 times the sum of the covalent radii. The neighbours are counted in the same way. The rest are means over small cells, which the potential quenched faster. r²SCAN-D3 in the DFT code relaxed the atoms without spin, in a cell whose volume the potential had set, and HSE06 was run on the result. A gap lies between a cell's highest filled and lowest empty levels at Γ. The gap without tail states leaves about four orbitals per hundred atoms out of each band. The formation energy is from the elements' crystals, with no correction. The quench is many orders of magnitude faster than any real melt's, and the glass has no hydrogen or pores, so a deposited film may be denser or lighter. This composition may crystallise or unmix when it is really melted. In tests r²SCAN-D3 lowered the potential's resting cells by 20 to 75 meV/atom, so the potential's structures are approximate.", "check_against_measurements": {"summary": "This method's density was compared with 44 bulk chalcogenide glasses. It was 5% low on average and 12% low at worst, and a change between any two was off by 4.4% (root mean square). Between like glasses of one series it did no better than keeping the volume of an atom constant. The error follows the composition, for a reason that is unchecked. Ge–As–Se glasses with at most 25% Ge and at least 60% Se were 6 to 10% too light and GeS₂ 12%, while selenides with 33 to 40% Ge were within 2%, glasses with Ga within about 3%, and tellurides 0 to 5% too light. The number density is the same quantity over the known mean mass, so it has the same errors. No deposited film was compared, and nor was any gap, formation energy or coordination number.", "properties": {"density": {"bar": "met", "least_change_taken_as_resolved": "13%"}, "number density": {"bar": "met", "least_change_taken_as_resolved": "13%"}}}, "density_g_per_cm3": {"mean": 3.558, "standard_error": 0.013}, "atoms_per_nm3": {"mean": 31.171, "standard_error": 0.112}, "mean_coordination": {"mean": 2.424, "standard_error": 0.001}, "formation_energy_ev_per_atom": {"mean": -0.112, "standard_error": 0.004}, "r2scan_gap_ev": {"mean": 1.513, "standard_error": 0.041}, "r2scan_gap_without_tail_states_ev": {"mean": 1.919, "standard_error": 0.015}, "hse06_gap_ev": {"mean": 2.161, "standard_error": 0.042}, "hse06_gap_without_tail_states_ev": {"mean": 2.575, "standard_error": 0.015}, "each_glass_density_g_per_cm3": [3.573, 3.568, 3.602, 3.474, 3.634, 3.54, 3.499, 3.563, 3.611, 3.53, 3.605, 3.632, 3.5, 3.513, 3.581, 3.505], "neighbours": {"Ge": {"Ge": {"number": 0.012, "distance_angstrom": 2.795}, "S": {"number": 1.272, "distance_angstrom": 2.246}, "Se": {"number": 2.728, "distance_angstrom": 2.384}}, "S": {"Ge": {"number": 1.409, "distance_angstrom": 2.246}, "S": {"number": 0.092, "distance_angstrom": 2.044}, "Se": {"number": 0.5, "distance_angstrom": 2.224}}, "Se": {"Ge": {"number": 0.954, "distance_angstrom": 2.384}, "S": {"number": 0.158, "distance_angstrom": 2.224}, "Se": {"number": 0.89, "distance_angstrom": 2.366}}}, "small_cells": {"asked": 6, "relaxed": 6, "with_hse06": 6, "whose_relaxation_ended_early": 0, "with_crystalline_order": 0}, "run_times": ["a learned potential's quench at 0.5 K/ps in LAMMPS, 4 melts to a run, 4 runs (400 to 401 atoms): 4,556 to 4,657 s each on 4 vCPUs (AMD EPYC, Intel Xeon).", "a learned potential's quench of 6 small cells in LAMMPS (80 atoms): 283 s on 4 vCPUs (Intel Xeon).", "r²SCAN-D3 relaxation, 6 runs (78 to 80 atoms): 217 to 515 s each on 16 vCPUs (AMD EPYC, Intel Xeon).", "r²SCAN-D3 single point, 6 runs (78 to 80 atoms): 9 to 36 s each on 16 vCPUs (AMD EPYC, Intel Xeon).", "HSE06 single point, 6 runs (78 to 80 atoms): 28 to 117 s each on 16 vCPUs (AMD EPYC, Intel Xeon)."]}